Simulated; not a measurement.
{"formula": "CsLuCoSe3", "space_group": "Cmcm", "property": "electric field gradients and quadrupole couplings", "method": {"name": "r²SCAN+rVV10", "program": "dft", "known_error": "In our tests on 74 crystals, none a known magnet or with a U, 83 quadrupole couplings lay typically 10% from the measured ones, but small ones can be far off, and in four salts with nearly degenerate d orbitals Fe's Mössbauer splittings were mostly 1.6 to 3 times too large."}, "notes": ["The gradients are for atoms at rest. Vzz is the tensor's principal value of largest size. A coupling is the size of eQVzz/h, for the isotope's tabulated quadrupole moment Q (Stone, IAEA, INDC(NDS)-0833, 2021). A site's number counts its element's sites in the structure's order.", "Spin–orbit coupling is left out, which can move the gradients at and beside Lu. In our tests it moved some heavy elements' by next to nothing, and Bi's in Bi₂Se₃ by over half.", "The gradients are those of the magnetic state, whose order, uneven filling of the orbitals or slight distortion can give a site a gradient or an asymmetry that the structure's symmetry forbids. Where it makes a site's atoms differ, the largest is given. An NQR line leaves out the hyperfine field of that order, which would split it.", "The remaining notes are on the crystal's structure and ground state.", "r²SCAN's large moments can open a gap in a chalcogenide or pnictide of Fe, Co or Ni that is really a metal, as FeSe is, though a real gap may also be over twice as wide.", "r²SCAN+rVV10 can choose the wrong magnetic order, or give one to a crystal that really has none."], "caution": "Some of these results are doubtful; see the notes after them.", "structure": {"cell": {"a": 4.031, "b": 15.822, "c": 10.638}, "sites": [["Cs", "4c", 0, 0.2593, 0.25], ["Lu", "4a", 0, 0, 0], ["Co", "4c", 0, 0.5359, 0.25], ["Se", "4c", 0, 0.947, 0.25], ["Se", "8f", 0, 0.3835, 0.5588]], "relaxed_in": "r²SCAN+rVV10", "starting_structure": "a calculated one from the Open Quantum Materials Database"}, "values": {"sites": {"Cs": {"Vzz_1e21_V_per_m2": 6.66, "asymmetry": 0.56, "isotope": "133Cs", "quadrupole_coupling_size_MHz": 0.552, "highest_NQR_line_MHz": 0.115}, "Lu": {"Vzz_1e21_V_per_m2": 7.5, "asymmetry": 0.14, "isotope": "175Lu", "quadrupole_coupling_size_MHz": 633, "highest_NQR_line_MHz": 135}, "Co": {"Vzz_1e21_V_per_m2": 1.18, "asymmetry": 0.95, "Vzz_axis": "along b", "isotope": "59Co", "quadrupole_coupling_size_MHz": 12.0, "highest_NQR_line_MHz": 2.33}, "Se1": {"Vzz_1e21_V_per_m2": 8.53, "asymmetry": 0.29}, "Se2": {"Vzz_1e21_V_per_m2": 9.73, "asymmetry": 0.12}}}, "ground_state": {"method": "r²SCAN+rVV10", "program": "dft", "energy_above_hull_meV_per_atom": 0, "magnetic_order": "antiferromagnetic"}, "notes_on_the_results": {"notes": ["By Löwdin's projections, Co's d orbitals hold 7.51 electrons, and dxy + dx²−y² − (dxz + dyz)/2 − dz² is 0.00, with z along the axis of Vzz. These counts move charge from anions to cations, so they compare only between sites with like neighbours, and to about 0.03 electron. A positive imbalance makes Vzz more positive, but uneven p orbitals, which aren't counted, often outweigh it.", "Where the asymmetry is near 1, Vzz's sign and axis say little."]}, "run_times": {"this_property": ["r²SCAN+rVV10 single point with electric field gradients (24 atoms, 60 k-points, spin-polarised): 2.1 min on 16 vCPUs (Intel Xeon).", "r²SCAN+rVV10 single point (24 atoms, 60 k-points, spin-polarised): 2.1 min on 16 vCPUs (Intel Xeon).", "Together these used 67 vCPU-minutes."]}}